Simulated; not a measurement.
{"step": "CH2C(CH)CH* → CHC(CH)CH* + H*", "face": "hexagonal MoSi₂(10-11)", "about": "Part of a network of reactions for the thermal atomic layer deposition of MoSi2 on itself. The slab was cut from the crystal at rev-vdW-DF2's lattice (a = 4.612, c = 6.600 Å), and is 6.8 Å thick, with its lowest 45% of atoms held and Si outermost. In rev-vdW-DF2 it had the lowest surface energy, by only 0.7%, of 24 endings of 6 low-index faces that aren't polar, each in its smallest cell, at chemical potentials midway between those of the film's equilibria with its two neighbouring solids. In rev-vdW-DF2's tests of this slab with Cl, CO and an adatom, a finer k-mesh than the energies' moved an energy of adsorption by up to 0.02 eV (1.5%), a wider cell (where the site was the same) by 0.02 eV (1.3%), and more held layers by 0.03 eV (2.0%), where the percentages are of those energies' mean size. The solid MoSi2 of a cycle's reactions is the usual form, against which this one's static energy is +0.028 eV an atom in rev-vdW-DF2. The film is taken to be this form of the crystal, though it may grow in another, or be amorphous.", "method": "Plane-wave PAW DFT in our DFT code. rev-vdW-DF2 made the structures and vibrations, from starts that learned potentials proposed, and r²SCAN+rVV10, optB88-vdW and RPBE are single points on those structures. optB88-vdW is close kin to rev-vdW-DF2, so their agreement shows little, and RPBE has no dispersion, so it binds large fragments too weakly. A star marks what is adsorbed. Each fragment is alone in its cell on a clean face, where a film that grows is crowded and rough. Energies are electronic, with no zero-point energy unless they say so. The slab is Mo18Si42, with its lowest 27 atoms held, in a cell of 1.07 nm² by 22.5 Å, with a dipole correction. Its k-mesh is 2×2 shifted for structures and 3×3 for energies, which are extrapolated from a Gaussian smearing of 0.2 eV. Each energy had a search for lower electronic states. rev-vdW-DF2's also tested for a magnet, and the other methods have spin only where it found one. Wavenumbers are with the slab held still, so by the reduced mass the stretch of a bond to one of its atoms is too low, by up to about half where that atom is much the lighter. Reactants and products are each at their lowest found, and apart, from runs that aren't among those timed here. Atoms count as bonded within 1.22 times the sum of their covalent radii plus 0.1 Å, and hollows of different stacking aren't told apart.", "search": "The learned potential PET-MAD began 18 scans and 40 guesses with the bonds half made, and refined the lowest, which it also tried at 24 other places. Another learned potential climbed from 32 copies of the lowest tops. DFT tried 2 of the lowest paths, and a lower one may exist. Moves between sites and conformers are taken to be faster than the step. One calculator jumped between all these structures, which is the likely cause of any warning on its trajectory's energy.", "known_errors": ["Against 15 barriers of small molecules on Ru, Rh, Ir and NiAl, derived from measurements (three are those of functionals that match molecular beams, one of them RPBE), the mean absolute error was 0.41 eV (46% of the mean size) in rev-vdW-DF2, 0.50 (55%) in r²SCAN+rVV10, 0.35 (39%) in optB88-vdW and 0.16 (18%) in RPBE. On average rev-vdW-DF2 put the 7 from the gas 0.56 eV (77%) too low, the 5 splittings on the surface 0.29 eV (31%) too low and the 3 recombinations 0.28 eV (22%) too high. In rev-vdW-DF2, 29 differences between them of over 0.2 eV (0.87 on average) were 58% off, and 86% had the right sign. So rev-vdW-DF2 missed our pass mark (0.2 eV and 25%, with differences under 50% off and 85% right in sign). RPBE met it. Trends between faces are barely tested. No measured case had a halogen, a precursor or a large ligand, or was on Mo or a silicide.", "A random 162 steps were searched again on PET-MAD alone, about three times as hard and from another seed. In rev-vdW-DF2 its top was over 0.1 eV lower (about 14% of a typical barrier) in 24, and that much higher in 11. Only 10 of the lower ones were converged saddles that lead to the products, and those were at most 0.5 eV lower.", "As a test of the program alone, VASP made r²SCAN+rVV10 single points on the same structures for 1099 steps of smaller fragments without spin. Its barriers differed from our DFT code's by a mean 0.004 eV (0.6% of their mean size), and by at most 0.03."], "outcome": "The top is a saddle that was converged on DFT's forces, with a negative curvature along its mode. DFT relaxations from its two sides gave the structures before and after it. Those could stop at 0.05 eV/Å, so either may be a shelf and no true minimum.", "top_above_the_reactants_eV": {"rev-vdW-DF2": 1.0, "r²SCAN+rVV10": 0.96, "optB88-vdW": 1.09, "RPBE": 1.09, "range": "0.13 eV, 13% of their mean size (0.13 eV without RPBE)"}, "reaction_energy_eV": {"rev-vdW-DF2": 0.12, "r²SCAN+rVV10": 0.04, "optB88-vdW": 0.16, "RPBE": 0.22, "range": "0.18 eV, 133% of their mean size (0.12 eV without RPBE)", "signs": "agree"}, "rates": {"about": "By transition-state theory, at kT/h over the highest in free energy of the top and the two sides, with no tunnelling, diffusion or count of equivalent paths. Where two fragments meet, a constant is per site, and is to be multiplied by both coverages. The adsorbate's atoms vibrate harmonically on a rigid slab, with imaginary modes and those under 50 cm⁻¹ raised to that, which understates the entropy of what is loosely bound.", "°C": [200, 300, 400], "forward": {"rev-vdW-DF2_zero_point_change_to_the_top_eV": -0.15, "rev-vdW-DF2_prefactor_over_the_top_at_300_°C_per_s": "6.3e+12", "log10_rate_constant_per_s": {"rev-vdW-DF2": [3.7, 5.3, 6.4], "r²SCAN+rVV10": [4.1, 5.7, 6.8], "optB88-vdW": [2.7, 4.5, 5.8], "RPBE": [2.8, 4.6, 5.8], "range": [1.4, 1.2, 1.0], "range_without_RPBE": [1.4, 1.2, 1.0]}}, "backward": {"rev-vdW-DF2_zero_point_change_to_the_top_eV": -0.03, "rev-vdW-DF2_prefactor_over_the_top_at_300_°C_per_s": "7.8e+12", "log10_rate_constant_per_s": {"rev-vdW-DF2": [3.7, 5.4, 6.5], "r²SCAN+rVV10": [3.4, 5.1, 6.2], "optB88-vdW": [3.2, 5.0, 6.2], "RPBE": [3.9, 5.5, 6.6], "range": [0.7, 0.5, 0.4], "range_without_RPBE": [0.5, 0.4, 0.3]}}}, "in_rev-vdW-DF2": {"apart": {"CH2C(CH)CH*": "C to 1 Mo and 1 Si (×2); C to 1 Si", "CHC(CH)CH*": "C to 1 Mo and 1 Si (×3); C to 1 Mo", "H*": "H to 1 Mo and 1 Si"}, "along_the_path": {"before": {"eV_against_the_top_on_the_structures_mesh": -0.02, "parting_C6–H8_Å": 1.19, "bonded": "C to 1 Mo and 1 Si (×3); C to 1 Mo; H to 1 Mo"}, "top": {"eV_against_the_top_on_the_structures_mesh": 0.0, "parting_C6–H8_Å": 1.38, "bonded": "C to 1 Mo and 1 Si (×3); C to 1 Mo; H to 1 Mo and 1 Si"}, "after": {"eV_against_the_top_on_the_structures_mesh": -0.46, "parting_C6–H8_Å": 2.86, "bonded": "C to 1 Mo and 1 Si (×3); C to 1 Mo; H to 1 Mo and 1 Si"}}, "at_the_top": {"bonds_to_the_slab_Å": {"C1–Si(s)": [1.87], "C1–Mo(s)": [2.31], "C3–Mo(s)": [2.36], "C4–Si(s)": [1.86], "C4–Mo(s)": [2.39], "C6–Si(s)": [1.89], "C6–Mo(s)": [2.41], "H8–Mo(s)": [1.88], "H8–Si(s)": [1.9]}, "own_bonds_Å": {"C1–H2": 1.1, "C1–C3": 1.48, "C3–C4": 1.42, "C4–H5": 1.09, "C3–C6": 1.49, "C6–H7": 1.1, "C6–H8": 1.38}, "bader_charge_e": -2.65, "bader_charges_e": {"C1": -0.91, "H2": 0.03, "C3": -0.08, "C4": -0.85, "H5": 0.04, "C6": -0.8, "H7": 0.07, "H8": -0.15}, "work_function_eV": {"clean": 5.07, "with_it": 4.54}, "d_band_centre_of_the_bonded_atoms_when_clean_eV": -0.19, "largest_move_of_a_slab_atom_Å": 0.67, "wavenumbers_cm-1": "556i 277 326 387 400 465 544 618 641 689 747 798 824 891 1035 1089 1102 1140 1256 1325 1512 2935 2985 3025", "structure_Å": "C1 0.00 0.00 0.41; H2 0.66 -0.48 1.13; C3 -0.25 1.42 0.72; C4 -1.51 2.05 0.87; H5 -1.55 2.93 1.52; C6 0.89 2.37 0.84; H7 1.05 2.86 1.82; H8 0.40 3.60 0.47; Mo(s) 0.97 0.09 -1.69; Si(s) -1.26 -1.07 -0.46; Mo(s) -0.44 2.94 -1.08; Si(s) -3.12 1.41 0.19; Si(s) 2.23 2.09 -0.46; Si(s) 0.57 5.44 0.03"}}, "run_times": ["a search for a fragment's poses with the learned potential PET-MAD (68 atoms): 325 s on 16 vCPUs (AMD EPYC).", "a search for a step's saddles with the learned potential PET-MAD (68 atoms): 668 s on 16 vCPUs (Intel Xeon).", "rev-vdW-DF2 search for a saddle and its ends in our DFT code, with the learned potential PET-MAD choosing the steps (68 atoms): 668 s on 16 vCPUs (Intel Xeon).", "rev-vdW-DF2 relaxation of a slab in our DFT code (60 atoms): 35 s on 16 vCPUs (Intel Xeon).", "rev-vdW-DF2 single point on a slab in our DFT code, with a search for lower electronic states, 3 runs (60 to 68 atoms): 17 to 202 s each on 16 vCPUs (AMD EPYC, Intel Xeon).", "r²SCAN+rVV10 single point on a slab in our DFT code, with a search for lower electronic states, 2 runs (60 to 68 atoms): 61 to 75 s each on 16 vCPUs (AMD EPYC).", "optB88-vdW single point on a slab in our DFT code, with a search for lower electronic states, 2 runs (60 to 68 atoms): 57 to 101 s each on 16 vCPUs (Intel Xeon).", "RPBE single point on a slab in our DFT code, with a search for lower electronic states, 2 runs (60 to 68 atoms): 26 to 34 s each on 16 vCPUs (Intel Xeon).", "searches for saddles and their ends with a learned potential, and not DFT (68 atoms): 22 s on one shared H100.", "rev-vdW-DF2 force constants of an adsorbate by finite differences in our DFT code, 2 runs (68 atoms): 548 to 790 s each on 16 vCPUs (Intel Xeon)."]}